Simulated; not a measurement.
{"formula": "Na5Hf2F13", "space_group": "C2/m", "property": "point defect", "of": {"defect": "interstitial H"}, "method": {"name": "r²SCAN supercell at one k-point, searched from several starting structures in PBEsol, relaxed in VASP, given its energies by single points in our DFT code, corrected for its size, and set against HSE06's band edges", "program": "VASP 6.6.1 for the supercells' structures, with our DFT code for their energies, our DFT code for the band edges and the permittivity, and pydefect 0.10.1 for the correction", "known_error": "Hydrogen's levels were 0.07 eV from measured ones on average in eight semiconductors, though in wide gaps it came out deep where a shallow state is also seen; formation energies were 0.5 eV off for Schottky and Frenkel pairs, nearly all in halides, and a like calculation of neutral oxygen vacancies was 0.8 eV off. All those tests but the oxygen vacancies' had VASP's energies for the supercells, and not our DFT code's. The cells weren't relaxed again in our DFT code, which would usually change the energies only slightly."}, "notes": ["Charges from +1 to −1 were calculated, in a supercell of 60 atoms whose images lie 9.9 Å apart. There, at one mean-value k-point, away from Γ, VASP relaxed eleven defect structures with PBEsol, and then, with r²SCAN, the best at each charge that the defect held. A relaxation stops, often at its first step in the second functional, once it is predicted to gain under 4 meV more in the first or 8 meV in the second, and that gain is counted. One that runs out of steps may have up to 50 meV left. The size correction (after Kumagai and Oba) uses a static permittivity of 5.8 to 6.8 by axis.", "Only its likeliest places were calculated, so a lower one may have been missed. Only the nearest neighbours are listed, so longer bonds may be left out. HSE06 often makes so wide a gap too narrow, by a few tenths of an eV or, in the widest, by over 2 eV, so levels may lie further from one edge or both than is given, and one just inside the true gap may be missed. The edges' error also passes into the formation energies of charged states, and of those with a shallow or localised carrier.", "The remaining notes are on the crystal's structure and ground state.", "The gap of a halide in r²SCAN is typically 25 to 35% too narrow, by our tests."], "structure": {"cell": {"a": 11.526, "b": 5.476, "c": 8.376, "beta": 97.25}, "sites": [["Na", "2a", 0, 0, 0], ["Na", "4i", 0.164, 0, 0.4278], ["Na", "4i", 0.2777, 0, 0.8456], ["Hf", "4i", 0.4268, 0, 0.2558], ["F", "2d", 0, 0.5, 0.5], ["F", "8j", 0.0619, 0.2618, 0.2498], ["F", "8j", 0.1337, 0.2741, 0.9303], ["F", "8j", 0.1814, 0.2624, 0.6429]], "relaxed_in": "r²SCAN", "starting_structure": "a measured one from the Crystallography Open Database"}, "values": {"host_band_gap_eV": 9.02, "stable_charges": [1, -1], "transition_levels": [{"charges": "+1/-1", "above_valence_band_eV": 5.89, "below_conduction_band_eV": 3.14}], "formation_energy_with_fermi_level_at_valence_band_top_eV": {"+1": -3.45, "0": 3.29, "-1": 8.32}, "formation_energy_with_fermi_level_in_mid_gap_eV": 1.06, "growth_for_these_energies": {"favours_the_defect": "most", "chemical_potentials_from_elements_at_0_K_eV": {"H": -0.71}, "in_equilibrium_with": ["H₂ gas at 1000 K and 1 bar"]}}, "ground_state": {"method": "r²SCAN", "program": "our DFT code", "energy_above_hull_meV_per_atom": 0, "magnetic_order": "none"}, "notes_on_the_results": {"notes": ["Aligned by the mean electrostatic potential, HSE06's valence-band top lies 1.06 eV below r²SCAN's, and its conduction-band bottom 0.36 eV above r²SCAN's, whose gap is 7.60 eV with the supercell's settings. These values leave out spin–orbit coupling, which hardly changes the ground state's gap. Unless it is said below, a deep level stays put while those edges move, so its depth changes by that edge's shift.", "The formation energies and levels are from single points in our DFT code with r²SCAN, at the same k-point, on the structures that VASP relaxed: the perfect cell's and the defect's at charges of +1, 0 and −1. The elements' energies are our DFT code's too, as the chemical potentials are. The structures, the spins and the orbitals that decide which states count are VASP's. So are r²SCAN's own gap and band edges above.", "The level (+1/−1) takes more than one electron at once (negative U), and there the charge 0 lies 0.85 eV higher.", "At a charge of +1, it has 2 F at 1.12 to 1.16 Å. At a charge of −1, it has 2 Hf at 2.16 to 2.22 Å, 8 F at 2.34 to 2.52 Å and 2 Na at 2.62 Å.", "H₂ is taken as no richer than at 1000 K and 1 bar, and all else is at 0 K. Steam and hydrogen's other gaseous compounds are counted only as solids at 0 K, so in a crystal that hydrogen reduces easily the true formation energy is higher. With the Fermi level less than 3.45 eV above the valence-band top, or less than 0.70 eV below the conduction-band bottom, its energy is below zero, so it would form until it had pushed the Fermi level back."]}, "run_times": {"this_property": ["Our DFT code, r²SCAN single point (20 atoms, 36 k-points): 10 s on 4 vCPUs (Intel Xeon).", "Our DFT code, HSE06 single point with band energies (20 atoms, 30 k-points, bands at 2 k-points): 86 s on 16 vCPUs (Intel Xeon).", "Our DFT code, r²SCAN single point with band energies (20 atoms, 72 k-points, bands at 4 k-points): 13 s on 4 vCPUs (Intel Xeon).", "Our DFT code, r²SCAN DFPT Γ-point phonons, permittivity and Born charges with their ground state (20 atoms, 36 k-points, further k-points of its own for the field's response): 45 s on 16 vCPUs (Intel Xeon).", "pydefect, finite-size charge corrections, 11 runs: 1 to 2 s each on 4 vCPUs (AMD EPYC), summing to 16 s.", "Our DFT code, r²SCAN single point, 4 runs (1 k-point): from 11 s (60 atoms) to 3.9 min (61 atoms, spin-polarised) on 4 vCPUs (Intel Xeon), summing to 4.5 min.", "Its runs, timed or not, include those on the perfect crystal, and any on an element, but not those behind its hull of competing phases."]}}